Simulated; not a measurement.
{"formula": "YAsO4", "space_group": "I4_1/amd", "property": "relaxed structure and ground state", "method": {"name": "revPBE", "program": "dft", "in_general": "The crystal is relaxed with density functional theory in a plane-wave PAW code, using revPBE, a GGA functional, with spin. DFT starts from a learned potential's guess (PET-MAD or PET-OMat) where that lies near the starting structure, and from the starting structure too where the guess goes far. A few collinear magnetic orders are tried wherever a moment survives, and the relaxation keeps the starting symmetry unless such an order lowers it. All this is at 0 K, for perfectly ordered crystals, without zero-point energy, spin–orbit coupling, a Hubbard U or long-range dispersion forces."}, "structure": {"origin_choice": 2, "cell": {"a": 7.211, "c": 6.367}, "sites": [["Y", "4a", 0, 0.75, 0.125], ["As", "4b", 0, 0.25, 0.375], ["O", "16h", 0, 0.0701, 0.1985]], "relaxed_in": "revPBE", "starting_structure": "a calculated one from the Materials Project", "before_relaxation": {"space_group": "I4_1/amd", "origin_choice": 2, "cell": {"a": 7.068, "c": 6.311}, "sites": [["Y", "4a", 0, 0.75, 0.125], ["As", "4b", 0, 0.25, 0.375], ["O", "16h", 0, 0.0682, 0.2]]}}, "values": {"volume_Å3_per_atom": 13.79, "density_g_per_cm3": 4.57, "formation_energy_eV_per_atom": -2.221, "band_gap_eV": 3.82, "least_direct_gap_eV": 3.82, "magnetic_order": "none"}, "notes_on_the_results": {"notes": ["Relaxed YAsO₄: space group I4_1/amd, 12 atoms in the primitive cell, 13.79 Å³ per atom, 4.57 g/cm³", "Neighbours: Y has 8 O (4 at 2.35 and 4 at 2.43 Å). As has 4 O at 1.72 Å [AsO₄ tetrahedron, angles 98 to 115°]. O has 1 As at 1.72 Å and 2 Y at 2.35 and 2.43 Å. The shortest Y–Y distance is 3.94 Å.", "Formation energy: −2.221 eV per atom, from hcp Y (space group P6_3/mmc), grey As (space group R-3m) and O₂ molecules.", "Magnetism: no moments survive from a start with parallel spins.", "Band gap (revPBE): 3.82 eV, direct, at Γ. The valence bands are as high at a point near k = (0, 0, 0.23), to within 0.01 eV. Here k is in the reciprocal axes of the conventional cell."]}, "run_times": {"this_calculation": ["revPBE single point, 2 runs (12 atoms): 5 s (4×4×4 k-mesh, spin-polarised) and 5 s (6×6×6 k-mesh) on 4 vCPUs (AMD EPYC).", "revPBE relaxation (12 atoms, 4×4×4 k-mesh, 7 steps): 6 s on 4 vCPUs (AMD EPYC).", "revPBE single point with band energies, 2 runs (12 atoms, 4×4×4 k-mesh): 4 s (bands at 9 k-points) and 6 s (bands at 60 k-points) on 4 vCPUs (AMD EPYC).", "Together these used 1.7 vCPU-minutes."]}}